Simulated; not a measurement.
{"formula": "Ag2Al2Se3S", "space_group": "C2", "property": "point defect", "of": {"defect": "Co on Al's site"}, "method": {"name": "DD-RSH-CAM supercell at one k-point, with the atoms held where r²SCAN left them after a search in PBEsol, and corrected for its size", "program": "VASP 6.6.1, with our DFT code for the band gap and the permittivities, and pydefect 0.10.1 for the correction", "known_error": "Only four levels of V to Ni in semiconductors were checked, which were 0.5 eV from measured ones on average and up to 1.2."}, "notes": ["Charges from +4 to −2 were calculated, in a supercell of 48 atoms whose images lie 10.9 Å apart. There, at one mean-value k-point, away from Γ, VASP relaxed 34 defect structures with PBEsol, and then, with r²SCAN, the best at each charge that the defect held. A relaxation stops, often at its first step in the second functional, once it is predicted to gain under 4 meV more in the first or 8 meV in the second, and that gain is counted. One that runs out of steps may have up to 50 meV left. The size correction (after Kumagai and Oba) uses a static permittivity of 8.0 to 8.5 by axis.", "An electron that might trap itself beside it wasn't sought. Only the nearest neighbours are listed, so longer bonds may be left out.", "The remaining notes are on the crystal's structure and ground state.", "r²SCAN puts Cu's and Ag's filled d levels too high, so such a compound's gap is typically 0.6 to 1.1 eV too narrow, and can close."], "caution": "Some of these results are doubtful; see the notes after them.", "values": {"host_band_gap_eV": 3.13, "stable_charges": [0, -1], "transition_levels": [{"charges": "0/-1", "above_valence_band_eV": 0.4, "below_conduction_band_eV": 2.72}]}, "structure": {"cell": {"a": 12.223, "b": 5.982, "c": 5.883, "beta": 118.28}, "sites": [["Ag", "4c", 0.1158, 0, 0.8415], ["Al", "4c", 0.1233, 0.489, 0.3775], ["Se", "2a", 0, 0.7069, 0], ["Se", "4c", 0.2539, 0.7348, 0.7204], ["S", "2b", 0, 0.296, 0.5]], "relaxed_in": "r²SCAN", "starting_structure": "a calculated one from the Open Quantum Materials Database"}, "ground_state": {"method": "r²SCAN", "program": "our DFT code", "energy_above_hull_meV_per_atom": 3, "magnetic_order": "none"}, "notes_on_the_results": {"notes": ["VASP then ran DD-RSH-CAM on seven of the defect's structures and on the perfect cell, with the atoms held. Those are the states that were stable in r²SCAN or might become so, with any other spin that lay lowest in PBEsol but that neither of the two could hold, and the hybrid hasn't tested any other charge. The valence-band top is the perfect cell's highest level, moved by r²SCAN's step from its k-point to the true top, and the gap of 3.1 eV is DD-RSH-CAM's by our DFT code. DD-RSH-CAM's share of exact exchange falls from 100% at short range to 17% at long range, which is the inverse of the crystal's electronic permittivity, and is half way between at 0.4 Å.", "As the Fermi level rises through the gap, the defect's charge goes from 0 to −1. (0/−1) lies 0.40 eV above the valence-band top and 2.72 eV below the conduction-band bottom. No positive state was found to be stable in the gap (though the crossing (+1/0) lies only 0.07 eV inside the valence band).", "Counting from the valence-band top, the study from r²SCAN's energies, in HSE06's gap of 2.5 eV, has (+2/0) at 0.01 eV; (0/−1) at 0.98 eV. That puts (+2/0) 2.49 eV and (0/−1) 1.52 eV below HSE06's conduction-band bottom. Not all of that study's levels are settled.", "At a charge of 0, with four unpaired electrons and 77% of the atoms' spin on one Co, it has 1 S at 2.24 Å and 3 Se at 2.37 Å, where Al had 1 S at 2.27 Å and 3 Se at 2.39 Å. At a charge of −1, with three unpaired electrons and 97% of the atoms' spin on one Co, it has 1 S at 2.27 Å and 3 Se at 2.41 Å, where Al had 1 S at 2.27 Å and 3 Se at 2.39 Å.", "In DD-RSH-CAM some of the charge is in a band at a charge of +4, so that state is left out.", "At a charge of +1, DD-RSH-CAM leaves a force of 1.4 eV/Å, net of any in the perfect cell, on an atom of a localised state that misses being stable by 0.07 eV, so that state might gain up to some tenths of an eV by relaxing.", "At a charge of +4 and +2 at least one starting structure didn't settle, or rearranged the whole cell, and is left out. Where Co has a partly filled d or f shell, its levels are less sure, since its structures and spins come from semilocal functionals, and a hybrid too can misplace such a shell."]}, "run_times": {"this_property": ["Our DFT code, r²SCAN DFPT permittivity and Born charges with their ground state (8 atoms, 75 k-points, further k-points of its own for the field's response): 77 s on 4 vCPUs (Intel Xeon 6975P-C).", "Our DFT code, RPA@r²SCAN dielectric matrix at one q-point with its ground state (8 atoms, 4 k-points, 790 empty bands, 150 eV screening cutoff): 17 s on 16 vCPUs (AMD EPYC).", "Our DFT code, DD-RSH-CAM single point (8 atoms, 60 k-points): 64 s on 16 vCPUs (AMD EPYC).", "Our DFT code, DD-RSH-CAM's screened stand-in single point with band energies (8 atoms, 60 k-points, bands at 3 k-points): 92 s on 16 vCPUs (AMD EPYC).", "Our DFT code, r²SCAN single point (8 atoms, 60 k-points): 11 s on 4 vCPUs (AMD EPYC).", "Our DFT code, HSE06 single point with band energies (8 atoms, 60 k-points, bands at 3 k-points): 76 s on 16 vCPUs (AMD EPYC).", "Our DFT code, r²SCAN single point with band energies (8 atoms, 5×5×5 k-mesh, bands at 4 k-points): 15 s on 4 vCPUs (AMD EPYC).", "Our DFT code, r²SCAN DFPT Γ-point phonons, permittivity and Born charges with their ground state (8 atoms, 75 k-points, further k-points of its own for the field's response): 47 s on 16 vCPUs (AMD EPYC).", "pydefect, finite-size charge corrections, 45 runs: 2 to 4 s each on 4 vCPUs (AMD EPYC), summing to 2.0 min.", "Its runs, timed or not, include those on the perfect crystal, and the semilocal search for the defect's structures."]}}